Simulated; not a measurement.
{"title": "GaCH₃(g) → GaCH₃*, on GaAs(110)", "sort": "adsorption of a growth species", "process": "epitaxy on GaAs from the vapour, or its doping, pretreatment or contamination", "equation": "GaCH₃(g) → GaCH₃*", "surface": "GaAs(110): unreconstructed, and the face of cleavage rather than the usual one of growth. It is clean. In the equation, * marks a group on the surface.", "molecules": ["monomethylgallium"], "series": [{"series": "adsorption of a growth species, as the face changes (reaction: GaCH₃(g) → GaCH₃*; crystal: GaAs; cover: none)", "what_changes": "the face", "here": "(110)"}, {"series": "adsorption of a growth species, as the reaction changes (crystal: GaAs; face: (110); cover: none)", "what_changes": "the reaction", "here": "GaCH₃(g) → GaCH₃*"}, {"series": "adsorption of a growth species, as the crystal changes (reaction: GaCH₃(g) → GaCH₃*; face: (110); cover: none)", "what_changes": "the crystal", "here": "GaAs"}], "method": {"slab": "The slab has 5 atomic layers, and was built at the bulk's r²SCAN+rVV10 lattice constants. Its lowest layer is held, as is the underside's ending of H. The top's reconstruction and cover were chosen, and weren't tested against others. For this record DFT relaxed all but the 24 held atoms of the slab's 72 (Ga₃₀As₃₀H₁₂), in a periodic cell of 11.98 by 11.30 Å at 90° (1.35 nm²) that is 27.5 Å high.", "dft": "Plane-wave PAW DFT in our DFT code, with a cutoff of 510 eV (around which the plane waves fade out), a 2×2 mesh of k-points shifted from Γ by 0.5 and 0.5 of a step, Gaussian smearing of 0.02 eV and a dipole correction. Each gas is one molecule in a box, at the same cutoff. Structures were converged on r²SCAN+rVV10's own forces, to 0.03 eV/Å unless a doubt says otherwise, by our optimiser, in which a learned potential only chooses the next point. Each energy is then a single point with a search for lower electronic states, magnetic ones included. The values in HSE06-D3(BJ), rev-vdW-DF2, RPBE and ωB97M-V are such single points on r²SCAN+rVV10's structures, and not those methods' own minima or saddles. RPBE has no dispersion term, so can put a state that dispersion binds, as it does a large adsorbed molecule, far too high.", "search": "Where a state's sites or forms were searched, that was done with the potential PET-MAD (PET-MAD-S 1.6, learned from r²SCAN without spin), with D3(BJ) added. DFT relaxed the lowest few, and its lowest is given, passing over any that were seen to have split or swapped atoms. A lower form may exist."}, "known_errors": ["This sort of step hasn't been checked against measurements. Where 17 of our saddles' energies from the gas were set against experiments, mostly for small molecules on silicon and metals, r²SCAN+rVV10 was off by 0.38 eV on average (70% of their mean size), and too low in 16. On the same structures the error was 0.30 eV (55%) in rev-vdW-DF2, 0.28 eV (51%) in RPBE.", "On our structures, mostly of non-metals, VASP's single points repeated 133 of r²SCAN+rVV10's barriers to 0.008 eV on average (1% of their mean size), and 159 reaction energies to 0.012 eV (1%). A finer k-mesh moved such values by under 0.01 eV on average (under 1%), and by 0.17 eV at most.", "Energies are electronic ones, extrapolated to no smearing, with no zero-point, thermal or entropy terms and no spin–orbit coupling. They hold for this slab and coverage, and the slab's size wasn't varied for this case."], "values": [{"quantity": "adsorption energy", "definition": "The energy with the molecule in the lowest place that was found, less that of the surface and the molecule apart, so it's negative where it binds. No path from the gas was calculated.", "eV": {"r²SCAN+rVV10": -1.92, "HSE06-D3(BJ)": -1.96, "rev-vdW-DF2": -1.63, "RPBE": -1.17, "ωB97M-V": -1.56}, "agreement": "The slab's 4 methods with dispersion agree on the sign, and span 0.40 eV, or 21% of r²SCAN+rVV10's value. RPBE, without dispersion, has the same sign as r²SCAN+rVV10."}], "states": {"about": "All of these are r²SCAN+rVV10's, unless a key names another method. An atom's number is its place in the cell, and a bonded neighbour is any atom within about 1.3 times the sum of the covalent radii, which at a saddle can be a mere contact. A slab's gap and edges are those of the whole thin slab at its k-points, surface states and underside included, so they aren't the material's own. Those points omit Γ, so they can overstate even the slab's gap, and serve only to compare states. Where a molecule has no bound empty level, its LUMO is a state of its box. The dipole is the whole cell's, and is positive where its positive end is on top.", "each": [{"state": "the surface", "formula": "Ga₃₀As₃₀H₁₂", "forms_relaxed_by_dft": 1, "gap_eV": {"r²SCAN+rVV10": 1.73, "HSE06-D3(BJ)": 2.12}, "band_edges_from_the_vacuum_eV": {"r²SCAN+rVV10": {"highest_filled": -5.48, "lowest_empty": -3.75}, "HSE06-D3(BJ)": {"highest_filled": -5.65, "lowest_empty": -3.54}}, "dipole_e_Å": -0.12}, {"state": "GaCH₃ in the gas", "formula": "GaCH₃", "bonded_neighbours_Å": {"Ga1": "C2 2.02", "C2": "H5 1.10, H3 1.10, H4 1.10, Ga1 2.02"}, "bader_charges_e": {"Ga1": 0.51, "C2": -0.47}, "homo_lumo_gap_eV": {"r²SCAN+rVV10": 3.1, "HSE06-D3(BJ)": 3.63}}, {"state": "GaCH₃ on the surface", "formula": "Ga₃₁As₃₀CH₁₅", "forms_relaxed_by_dft": 4, "bonded_neighbours_Å": {"Ga73": "C74 1.96, Ga5 2.52, As8 2.92, As9 2.92", "C74": "H76 1.09, H77 1.09, H75 1.09, Ga73 1.96"}, "bader_charges_e": {"Ga73": 0.67, "C74": -0.4}, "gap_eV": {"r²SCAN+rVV10": 1.71, "HSE06-D3(BJ)": 2.09}, "band_edges_from_the_vacuum_eV": {"r²SCAN+rVV10": {"highest_filled": -5.19, "lowest_empty": -3.48}, "HSE06-D3(BJ)": {"highest_filled": -5.37, "lowest_empty": -3.28}}, "dipole_e_Å": 0.09, "positions_Å": "Ga5 5.99 2.85 15.23; As8 4.08 6.74 15.40; As9 7.90 6.74 15.40; Ga73 5.99 4.92 16.66; C74 5.99 5.70 18.47; H75 6.87 5.35 19.00; H76 6.00 6.79 18.43; H77 5.09 5.37 19.00"}]}, "run_times": ["relaxations with the learned potential PET-MAD and D3(BJ) (77 atoms): 112 s on 8 vCPUs (Intel Xeon).", "r²SCAN+rVV10 relaxation in our DFT code, with the learned potential PET-MAD choosing the steps, 5 runs (72 to 77 atoms): 141 to 578 s each on 16 vCPUs (AMD EPYC 9755, Intel Xeon 6975P-C).", "r²SCAN+rVV10 single point in our DFT code, with a search for lower electronic states, 5 runs (72 to 77 atoms): 144 to 301 s each on 16 vCPUs (AMD EPYC, Intel Xeon).", "rev-vdW-DF2 single point in our DFT code, with a search for lower electronic states, 2 runs (72 to 77 atoms): 89 to 290 s each on 16 vCPUs (AMD EPYC, Intel Xeon).", "RPBE single point in our DFT code, with a search for lower electronic states, 2 runs (72 to 77 atoms): 100 to 149 s each on 16 vCPUs (AMD EPYC, Intel Xeon).", "HSE06-D3(BJ) single point in our DFT code, with a search for lower electronic states, 2 runs (72 to 77 atoms): 558 to 980 s each on 16 vCPUs (AMD EPYC, Intel Xeon).", "ωB97M-V single point in our DFT code, with a search for lower electronic states, 2 runs (72 to 77 atoms): 3,778 to 5,041 s each on 16 vCPUs (Intel Xeon).", "r²SCAN+rVV10 relaxation of a molecule in our DFT code, with the learned potential PET-MAD choosing the steps (5 atoms): 16 s on 8 vCPUs (AMD EPYC).", "r²SCAN+rVV10 single point of a molecule in our DFT code, with a search for lower electronic states (5 atoms): 24 s on 8 vCPUs (AMD EPYC).", "rev-vdW-DF2 single point of a molecule in our DFT code, with a search for lower electronic states (5 atoms): 12 s on 8 vCPUs (AMD EPYC).", "RPBE single point of a molecule in our DFT code, with a search for lower electronic states (5 atoms): 10 s on 8 vCPUs (AMD EPYC).", "HSE06-D3(BJ) single point of a molecule in our DFT code, with a search for lower electronic states (5 atoms): 21 s on 8 vCPUs (AMD EPYC).", "ωB97M-V single point of a molecule in our DFT code, with a search for lower electronic states (5 atoms): 65 s on 8 vCPUs (AMD EPYC)."]}